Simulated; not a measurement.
{"formula": "NbAs", "space_group": "I4_1md", "property": "dilute substitutional solute", "of": {"solute": "Sn"}, "method": {"name": "r²SCAN supercell, relaxed in a fixed cell and corrected for its strain", "program": "our DFT code", "known_error": "In pure non-magnetic metals, plain r²SCAN missed 22 measured heats of solution by 0.13 eV on average and up to 0.5, 32 changes of volume by 0.6 Å³ and up to 3.8, with transition metals' the worst, and 18 bindings with a vacancy by 0.07 eV and up to 0.2, and all three heats at saturation were 0.3 to 0.7 eV too high; no compound was checked."}, "notes": ["One atom of Sn took the place of one of As or Nb in a supercell of 48 atoms that repeats every 9.8 Å, and the atoms were relaxed in the fixed cell. Each of two unlike sites was calculated.", "No site between the atoms was calculated. Each relaxation kept its starting symmetry, so a lower form with less would have been missed. Zero-point motion and the entropy of vibrations are left out."], "caution": "Some of these results are doubtful; see the notes after them.", "values": {"replaces": "As", "heat_of_solution_from_its_element_eV": 1.16, "chemical_potential_of_the_replaced_atom_for_that_heat_from_its_element_eV": -1.25, "heat_of_solution_at_saturation_eV": 1.17, "change_of_volume_Å3_per_solute_atom": 7.8}, "structure": {"cell": {"a": 3.458, "c": 11.763}, "sites": [["Nb", "4a", 0, 0, 0], ["As", "4a", 0, 0, 0.4178]], "relaxed_in": "r²SCAN", "starting_structure": "a measured one from the Crystallography Open Database"}, "ground_state": {"method": "r²SCAN", "program": "our DFT code", "energy_above_hull_meV_per_atom": 0, "magnetic_order": "none"}, "notes_on_the_results": {"notes": ["Its heat of solution on As is 1.16 eV, counted from grey Sn (space group Fd-3m). That is for the growth of the host that favours the solute most, with a chemical potential, counted from the element at 0 K, of −1.25 eV for As, in equilibrium with solid Nb₂As (structure by analogy). It would be 2.79 eV on Nb, in the growth that favours each. So those differences aren't site preferences. In a growth in which the host is poorest in As, the Sn prefers the site of As to that of Nb by 2.64 eV. In a growth in which the host is poorest in Nb, the Sn prefers the site of As to that of Nb by 0.62 eV. None of the compounds of Sn that were calculated would form first in that growth, so the heat at saturation is the same. The higher that is, the less dissolves. r²SCAN puts grey tin about 0.1 eV too low beside the metal, which raises a heat that is counted from it.", "Relaxing moves the nearest atoms: 6 Nb by 0.10 Å outwards on average. By the cell's stress and the host's bulk modulus, each atom of Sn would swell the crystal by 7.8 Å³, or 45% of a mean atom's volume. For the fixed cell's strain, 0.03 eV has been taken off its energy there. No moment was put on the solute.", "Only the neutral solute was calculated. The host's bands only touch or overlap slightly, so the real crystal may have a gap, and a charged solute may then cost less.", "The remaining notes are on the crystal's structure and ground state.", "Only estimates put some other structures of this formula higher, so one may still be lower. They rest partly on a stored DFT result in ABINIT's r²SCAN, shifted by a fit to the scale of our DFT code's r²SCAN, and partly on a structure that a learned potential relaxed, and DFT didn't.", "The ground state's bands, in r²SCAN, touch or overlap only slightly, and that functional can close a real gap."]}, "run_times": {"this_property": ["Choice of a supercell: 3 s on 16 vCPUs (AMD EPYC).", "Our DFT code, r²SCAN single point, 7 runs: from 20 s (4 atoms, 2,304 k-points) to 3.0 min (48 atoms, 192 k-points) on 16 vCPUs (AMD EPYC), summing to 8.9 min.", "Our DFT code, r²SCAN relaxation in a fixed cell, 4 runs (48 atoms, 3×3×3 k-mesh): from 41 s (4 steps) to 62 s (7 steps) on 16 vCPUs (AMD EPYC), summing to 3.2 min.", "Together these used 3.2 vCPU-hours.", "Its runs, timed or not, include those on the perfect crystal, but not any shared ones behind its elements' energies and its competing phases."]}}